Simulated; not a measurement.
{"formula": "ZnCr3(SO4)6", "space_group": "R3", "property": "electric field gradients and quadrupole couplings", "method": {"name": "r²SCAN+U (U = 1 eV on Cr)", "program": "dft", "known_error": "In our tests on 74 crystals, none a known magnet or with a U, 83 quadrupole couplings lay typically 10% from the measured ones, but small ones can be far off, and in four salts with nearly degenerate d orbitals Fe's Mössbauer splittings were mostly 1.6 to 3 times too large."}, "notes": ["The gradients are for atoms at rest. Vzz is the tensor's principal value of largest size. A coupling is the size of eQVzz/h, for the isotope's tabulated quadrupole moment Q (Stone, IAEA, INDC(NDS)-0833, 2021). A site's number counts its element's sites in the structure's order.", "The gradients are those of the magnetic state, whose order, uneven filling of the orbitals or slight distortion can give a site a gradient or an asymmetry that the structure's symmetry forbids. Where it makes a site's atoms differ, the largest is given. An NQR line leaves out the hyperfine field of that order, which would split it.", "The remaining notes are on the crystal's structure and ground state.", "r²SCAN+U can choose the wrong magnetic order, or give one to a crystal that really has none."], "caution": "Some of these results are doubtful; see the notes after them.", "structure": {"cell": {"a": 8.155, "c": 22.097}, "sites": [["Zn", "3a", 0, 0, -0.0019], ["Cr", "3a", 0, 0, 0.2072], ["Cr", "3a", 0, 0, 0.4946], ["Cr", "3a", 0, 0, 0.7007], ["S", "9b", 0.0009, 0.7098, 0.1006], ["S", "9b", 0.0529, 0.3779, 0.2681], ["O", "9b", 0.047, 0.8315, 0.4438], ["O", "9b", 0.0854, 0.8602, 0.7505], ["O", "9b", 0.0869, 0.8526, 0.0536], ["O", "9b", 0.1421, 0.6874, 0.825], ["O", "9b", 0.1478, 0.4611, 0.2101], ["O", "9b", 0.1619, 0.4669, 0.9302], ["O", "9b", 0.1853, 0.4255, 0.6138], ["O", "9b", 0.1992, 0.4441, 0.317]], "relaxed_in": "r²SCAN+U (U = 1 eV on Cr)", "starting_structure": "a calculated one from the Materials Project"}, "values": {"sites": {"Zn": {"Vzz_1e21_V_per_m2": 0.06, "asymmetry": 0.0, "Vzz_axis": "along c", "isotope": "67Zn", "quadrupole_coupling_size_MHz": 0.166, "highest_NQR_line_MHz": 0.05}, "Cr1": {"Vzz_1e21_V_per_m2": -0.13, "asymmetry": 0.0, "isotope": "53Cr", "quadrupole_coupling_size_MHz": 0.455, "highest_NQR_line_MHz": 0.227}, "Cr2": {"Vzz_1e21_V_per_m2": 1.89, "asymmetry": 0.0, "isotope": "53Cr", "quadrupole_coupling_size_MHz": 6.87, "highest_NQR_line_MHz": 3.44}, "Cr3": {"Vzz_1e21_V_per_m2": 3.83, "asymmetry": 0.0, "isotope": "53Cr", "quadrupole_coupling_size_MHz": 13.9, "highest_NQR_line_MHz": 6.94}, "S1": {"Vzz_1e21_V_per_m2": -1.98, "asymmetry": 0.29, "isotope": "33S", "quadrupole_coupling_size_MHz": 3.33, "highest_NQR_line_MHz": 1.69}, "S2": {"Vzz_1e21_V_per_m2": 2.29, "asymmetry": 0.98, "isotope": "33S", "quadrupole_coupling_size_MHz": 3.85, "highest_NQR_line_MHz": 2.21}, "O1": {"Vzz_1e21_V_per_m2": 14.4, "asymmetry": 0.28, "isotope": "17O", "quadrupole_coupling_size_MHz": 8.88, "highest_NQR_line_MHz": 2.62}, "O2": {"Vzz_1e21_V_per_m2": 14.7, "asymmetry": 0.14, "isotope": "17O", "quadrupole_coupling_size_MHz": 9.09, "highest_NQR_line_MHz": 2.72}, "O3": {"Vzz_1e21_V_per_m2": 13.4, "asymmetry": 0.17, "isotope": "17O", "quadrupole_coupling_size_MHz": 8.31, "highest_NQR_line_MHz": 2.48}, "O4": {"Vzz_1e21_V_per_m2": 14.9, "asymmetry": 0.03, "isotope": "17O", "quadrupole_coupling_size_MHz": 9.23, "highest_NQR_line_MHz": 2.77}, "O5": {"Vzz_1e21_V_per_m2": 14.9, "asymmetry": 0.24, "isotope": "17O", "quadrupole_coupling_size_MHz": 9.23, "highest_NQR_line_MHz": 2.74}, "O6": {"Vzz_1e21_V_per_m2": 14.2, "asymmetry": 0.28, "isotope": "17O", "quadrupole_coupling_size_MHz": 8.8, "highest_NQR_line_MHz": 2.6}, "O7": {"Vzz_1e21_V_per_m2": 14.0, "asymmetry": 0.16, "isotope": "17O", "quadrupole_coupling_size_MHz": 8.65, "highest_NQR_line_MHz": 2.58}, "O8": {"Vzz_1e21_V_per_m2": 14.4, "asymmetry": 0.24, "isotope": "17O", "quadrupole_coupling_size_MHz": 8.9, "highest_NQR_line_MHz": 2.64}}}, "ground_state": {"method": "r²SCAN+U", "program": "dft", "energy_above_hull_meV_per_atom": 18, "magnetic_order": "ferromagnetic"}, "notes_on_the_results": {"notes": ["At Cr1, Cr2, Cr3, S1, S2, O1, O2, O3, O4, O5, O6, O7 and O8, a coarser mesh of k-points may change the gradient by up to a quarter, or by 0.04 × 10²¹ V/m² where it is small.", "Where the asymmetry is near 1, Vzz's sign and axis say little.", "The remaining notes are on the crystal's structure and ground state.", "The electrons with a U may settle in several states, and this is the lowest that a search found in this cell.", "The ground state's Fermi level lies about 0.1 eV below a gap of about 2.7 eV, with 1 hole between them for every 34 atoms. A functional without exact exchange, or a high symmetry, can spread out a carrier that the real crystal traps.", "The crystal comes out as a metal with its U, which suits insulators: a U favours moments, and an order of charges or orbitals that would open a gap can be missed."]}, "run_times": {"this_property": ["r²SCAN+U single point with electric field gradients, 2 runs (34 atoms, spin-polarised): 72 s (5×5×5 k-mesh) and 2.2 min (320 k-points) on 16 vCPUs (AMD EPYC)."]}}